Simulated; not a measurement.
{"formula": "MgCdSnO4", "space_group": "Imma", "property": "electric field gradients and quadrupole couplings", "method": {"name": "r²SCAN", "program": "dft", "known_error": "In our tests on 74 crystals, 83 quadrupole couplings of various elements lay typically 10% from the measured ones, and within 25% four times in five, though small ones can be far off."}, "notes": ["The gradients are for atoms at rest. Vzz is the tensor's principal value of largest size. A coupling is the size of eQVzz/h, for the isotope's tabulated quadrupole moment Q (Stone, IAEA, INDC(NDS)-0833, 2021). A site's number counts its element's sites in the structure's order.", "Spin–orbit coupling is left out, which can move the gradients at and beside Sn. In our tests it moved some heavy elements' by next to nothing, and Bi's in Bi₂Se₃ by over half.", "The remaining notes are on the crystal's structure and ground state.", "The gap of an oxide of Zn, Cd, In or tetravalent Sn in r²SCAN is often half the real one."], "caution": "Some of these results are doubtful; see the notes after them.", "structure": {"cell": {"a": 6.232, "b": 6.388, "c": 8.918}, "sites": [["Mg", "4c", 0.25, 0.25, 0.25], ["Cd", "4e", 0, 0.25, 0.6409], ["Sn", "4a", 0, 0, 0], ["O", "8h", 0, 0.0324, 0.227], ["O", "8i", 0.2204, 0.25, 0.0088]], "relaxed_in": "r²SCAN", "starting_structure": "a guess, made by putting other elements into another crystal's structure, and relaxing or resizing it with learned potentials"}, "values": {"sites": {"Mg": {"Vzz_1e21_V_per_m2": 1.3, "asymmetry": 0.75, "Vzz_axis": "at 80° to its shortest bond (to O)", "isotope": "25Mg", "quadrupole_coupling_size_MHz": 6.25, "highest_NQR_line_MHz": 1.72}, "Cd": {"Vzz_1e21_V_per_m2": -3.42, "asymmetry": 0.95}, "Sn": {"Vzz_1e21_V_per_m2": -11.6, "asymmetry": 0.69}, "O1": {"Vzz_1e21_V_per_m2": 5.81, "asymmetry": 0.72, "isotope": "17O", "quadrupole_coupling_size_MHz": 3.6, "highest_NQR_line_MHz": 0.997}, "O2": {"Vzz_1e21_V_per_m2": -4.89, "asymmetry": 0.43, "isotope": "17O", "quadrupole_coupling_size_MHz": 3.03, "highest_NQR_line_MHz": 0.879}}}, "ground_state": {"method": "r²SCAN", "program": "dft", "energy_above_hull_meV_per_atom": 0, "magnetic_order": "none"}, "notes_on_the_results": {"notes": ["Where the asymmetry is near 1, Vzz's sign and axis say little."]}, "run_times": {"this_property": ["r²SCAN single point with electric field gradients (14 atoms, 6×6×6 k-mesh): 23 s on 4 vCPUs (Intel Xeon)."]}}